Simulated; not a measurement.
{"material": "amorphous In₀.₇La₀.₃O₁.₅ on 4H-SiC", "family": "amorphous insulators on GaN and silicon carbide", "design": {"channel": "4H-SiC", "host": "In", "guest": "La", "share": 0.3, "nitrogen": 0}, "what": "one cell of amorphous In₀.₇La₀.₃O₁.₅", "formula": "In31La13O66", "method": "Quenched from the melt with the learned potential PET-MAD, which also gave the vibrations, and relaxed with its cell in r²SCAN (our DFT code). The gap with vibrations is from one snapshot, so its difference from the gap at rest is noisy. A gap is at Γ. It passes over one filled level for every 20 anions, and up to as many empty ones that are spread over fewer than ten atoms. The optical permittivity is from r²SCAN in VASP.", "check_against_measurements": {"summary": "Barriers for holes were compared with 18 photoemission values from three groups, mostly of simple oxides on GaN. A change of insulator within one group's values was 0.63 eV off, against 1.03 eV for predicting no change, but among the metal oxides alone it was hardly better than predicting no change. Barriers for electrons failed the same check (1.6 eV off, no better than no change), and oxynitrides, the interface's own dipole and the other properties are unchecked.", "properties": {"barrier for holes": {"bar": "missed, with an error in a change of 0.63 eV, where 0.5 was allowed and predicting no change gives 1.03", "least_change_taken_as_resolved": "0.65 eV"}}, "failed": {"barrier for electrons": "an error in a change of 1.63 eV, against a bar of 0.50 and 1.60 for predicting no change"}}, "known_limit": "Against 12 measured cases on GaN and SiC, ten of this method's conduction edges were within about 0.8 eV, as often high as low. MgO's was about 3 eV too low, and that of an oxide of Al and Ti 1.5 eV too high. So a change in the barrier for electrons between insulators was no better than predicting none.", "caveats": ["By our own rule, a cell is partly crystallised if its cations' strongest Bragg peak is over half a perfect crystal's. Glassy ones have 0.15 to 0.4 of it, and some lie between.", "The hybrid's gaps of these glasses can miss those of real films by about 2 eV either way. Silica's is 9.9 eV against a measured 8.9 (Afanas'ev and Stesmans, 2000), and MgO's barriers on GaN are 2.3 eV for holes and 0.1 for electrons, against a measured 1.2 and 2.8 (Supardan and colleagues, 2019)."], "quench_ps": 14.1, "partly_crystallised": false, "density_g_cm3": 6.308, "optical_permittivity_zz": 4.165, "gap_ev": {"r2scan": 2.032, "hse06": 2.973, "dielectric_dependent_pbe0": 3.612, "dielectric_dependent_pbe0_with_vibrations": 3.542}, "cations": {"In": {"anions_around": 5.323, "median_bond_angstrom": 2.146}, "La": {"anions_around": 6.846, "median_bond_angstrom": 2.501}}, "largest_force_left_ev_angstrom": 0.05, "structure_from_learned_potential": {"lattice_angstrom": [[11.866, 0.0, 0.0], [0.0, 11.866, 0.0], [0.0, 0.0, 11.866]], "sites_fractional": [["O", 0.4949, 0.9482, 0.392], ["In", 0.2018, 0.4166, 0.5981], ["O", 0.4765, 0.3123, 0.0487], ["O", 0.7805, 0.2836, 0.6812], ["In", 0.5101, 0.1485, 0.3193], ["O", 0.1307, 0.5877, 0.1759], ["In", 0.5512, 0.0286, 0.5404], ["O", 0.7073, 0.0608, 0.6263], ["O", 0.8326, 0.3432, 0.4465], ["In", 0.1342, 0.4072, 0.1448], ["O", 0.5564, 0.4141, 0.6753], ["La", 0.2669, 0.2385, 0.3969], ["O", 0.2216, 0.4526, 0.994], ["La", 0.2091, 0.6106, 0.3883], ["O", 0.2804, 0.3304, 0.1986], ["O", 0.8865, 0.9253, 0.3338], ["O", 0.9748, 0.4064, 0.2345], ["In", 0.0385, 0.822, 0.3321], ["In", 0.4468, 0.2919, 0.6149], ["O", 0.2495, 0.048, 0.0559], ["O", 0.545, 0.549, 0.0276], ["In", 0.3364, 0.2007, 0.0783], ["In", 0.9509, 0.3428, 0.7185], ["O", 0.4055, 0.922, 0.8894], ["In", 0.1438, 0.1456, 0.656], ["O", 0.2045, 0.0636, 0.5183], ["O", 0.3636, 0.6301, 0.2436], ["O", 0.2135, 0.0139, 0.7837], ["In", 0.5017, 0.9383, 0.0507], ["In", 0.8152, 0.8715, 0.857], ["O", 0.0685, 0.8344, 0.5177], ["O", 0.6678, 0.1219, 0.4062], ["La", 0.6906, 0.3993, 0.331], ["O", 0.3898, 0.8607, 0.1636], ["O", 0.2776, 0.2603, 0.6555], ["La", 0.0915, 0.0763, 0.9609], ["O", 0.6488, 0.5451, 0.5127], ["La", 0.0393, 0.6766, 0.6633], ["O", 0.0529, 0.3048, 0.58], ["In", 0.2494, 0.9703, 0.211], ["O", 0.0761, 0.2612, 0.0448], ["In", 0.0033, 0.3478, 0.4067], ["In", 0.378, 0.0942, 0.8278], ["O", 0.5829, 0.0603, 0.1792], ["O", 0.9445, 0.929, 0.9644], ["O", 0.5988, 0.7383, 0.2843], ["O", 0.7056, 0.3103, 0.1657], ["In", 0.6826, 0.1501, 0.7799], ["In", 0.4329, 0.7843, 0.325], ["O", 0.7711, 0.5799, 0.2811], ["O", 0.1944, 0.5928, 0.5817], ["O", 0.862, 0.5322, 0.0654], ["O", 0.7088, 0.2391, 0.928], ["In", 0.2544, 0.7164, 0.1295], ["La", 0.548, 0.3969, 0.8783], ["O", 0.5071, 0.3276, 0.3074], ["O", 0.8304, 0.7175, 0.9357], ["O", 0.8871, 0.1131, 0.1571], ["O", 0.3139, 0.6935, 0.9605], ["O", 0.8946, 0.5169, 0.6848], ["O", 0.7073, 0.503, 0.8341], ["O", 0.0067, 0.6526, 0.3771], ["La", 0.4464, 0.5882, 0.6114], ["In", 0.2483, 0.8511, 0.8756], ["O", 0.2179, 0.8102, 0.2962], ["O", 0.156, 0.8365, 0.0257], ["In", 0.946, 0.5853, 0.2218], ["In", 0.8948, 0.9374, 0.1377], ["In", 0.1425, 0.3301, 0.8901], ["O", 0.0887, 0.2151, 0.3297], ["O", 0.7333, 0.8724, 0.1251], ["O", 0.1373, 0.4499, 0.76], ["O", 0.3716, 0.7313, 0.4812], ["O", 0.9267, 0.1049, 0.4878], ["O", 0.0458, 0.1969, 0.7923], ["In", 0.7244, 0.4689, 0.6586], ["In", 0.6125, 0.194, 0.0682], ["In", 0.4798, 0.6591, 0.9062], ["La", 0.8747, 0.3124, 0.0654], ["O", 0.4803, 0.1005, 0.9855], ["O", 0.7274, 0.8273, 0.4856], ["O", 0.9517, 0.7619, 0.1634], ["La", 0.6824, 0.9318, 0.3048], ["O", 0.3929, 0.5308, 0.8063], ["O", 0.5098, 0.197, 0.7586], ["O", 0.9091, 0.8306, 0.7188], ["O", 0.4495, 0.9653, 0.6669], ["O", 0.6805, 0.9786, 0.8436], ["In", 0.7824, 0.1924, 0.5242], ["In", 0.9718, 0.0929, 0.3146], ["In", 0.8737, 0.5463, 0.8833], ["La", 0.4324, 0.4554, 0.1743], ["O", 0.4513, 0.1684, 0.4912], ["O", 0.5309, 0.7149, 0.7432], ["O", 0.1627, 0.4204, 0.4122], ["O", 0.2135, 0.7624, 0.7329], ["O", 0.5759, 0.7962, 0.97], ["O", 0.0725, 0.9733, 0.2269], ["In", 0.0039, 0.7508, 0.9957], ["In", 0.7061, 0.6751, 0.414], ["O", 0.3446, 0.1163, 0.2551], ["O", 0.0477, 0.637, 0.8725], ["In", 0.2237, 0.5714, 0.862], ["La", 0.8831, 0.9219, 0.5505], ["In", 0.5457, 0.8783, 0.7884], ["La", 0.2629, 0.8868, 0.575], ["O", 0.3676, 0.4261, 0.5236], ["La", 0.7023, 0.6785, 0.0958], ["O", 0.9454, 0.3836, 0.8887], ["O", 0.2767, 0.2164, 0.9089]]}, "structure_after_r2scan": {"lattice_angstrom": [[11.897, -0.214, -0.184], [-0.214, 11.938, -0.103], [-0.184, -0.103, 11.909]], "sites_fractional": [["O", 0.5072, 0.9576, 0.3906], ["In", 0.2019, 0.4221, 0.5925], ["O", 0.4715, 0.3132, 0.0424], ["O", 0.7742, 0.2912, 0.6762], ["In", 0.5061, 0.1369, 0.3149], ["O", 0.1242, 0.5859, 0.1643], ["In", 0.5304, 0.0318, 0.5477], ["O", 0.6883, 0.0749, 0.6165], ["O", 0.8355, 0.3423, 0.4319], ["In", 0.1327, 0.4126, 0.1239], ["O", 0.5496, 0.4103, 0.6749], ["La", 0.2935, 0.2789, 0.3749], ["O", 0.2328, 0.454, 0.9847], ["La", 0.2059, 0.6271, 0.3988], ["O", 0.2732, 0.3328, 0.1835], ["O", 0.9066, 0.9308, 0.3511], ["O", 0.982, 0.3949, 0.2221], ["In", 0.0349, 0.8138, 0.323], ["In", 0.4334, 0.287, 0.6174], ["O", 0.2405, 0.0432, 0.0411], ["O", 0.5489, 0.5528, 0.0306], ["In", 0.3308, 0.1972, 0.0712], ["In", 0.9448, 0.3512, 0.7208], ["O", 0.4175, 0.9113, 0.8962], ["In", 0.0949, 0.1709, 0.5906], ["O", 0.1258, 0.0076, 0.5611], ["O", 0.3644, 0.6281, 0.2556], ["O", 0.2207, 0.9859, 0.7979], ["In", 0.5077, 0.9354, 0.0605], ["In", 0.823, 0.8653, 0.8521], ["O", 0.0771, 0.7902, 0.5237], ["O", 0.6712, 0.151, 0.3868], ["La", 0.6828, 0.3881, 0.328], ["O", 0.3897, 0.861, 0.1696], ["O", 0.2558, 0.2543, 0.6126], ["La", 0.0947, 0.0762, 0.9205], ["O", 0.6465, 0.5508, 0.5159], ["La", 0.0389, 0.6592, 0.6756], ["O", 0.0348, 0.3411, 0.5733], ["In", 0.2439, 0.9643, 0.1952], ["O", 0.0778, 0.2593, 0.0245], ["In", 0.0052, 0.3582, 0.3959], ["In", 0.3788, 0.0819, 0.8308], ["O", 0.5879, 0.0571, 0.178], ["O", 0.9518, 0.9306, 0.9654], ["O", 0.6064, 0.751, 0.2933], ["O", 0.7054, 0.3138, 0.1572], ["In", 0.6783, 0.1551, 0.7732], ["In", 0.4406, 0.7896, 0.332], ["O", 0.764, 0.5737, 0.2809], ["O", 0.2141, 0.5957, 0.5904], ["O", 0.8547, 0.529, 0.0668], ["O", 0.7033, 0.2342, 0.9269], ["In", 0.2575, 0.7079, 0.1385], ["La", 0.5458, 0.3999, 0.8764], ["O", 0.491, 0.3239, 0.2963], ["O", 0.8296, 0.7189, 0.9397], ["O", 0.8912, 0.1198, 0.1789], ["O", 0.3257, 0.6902, 0.9756], ["O", 0.8872, 0.5207, 0.692], ["O", 0.7017, 0.507, 0.8332], ["O", 0.0041, 0.6429, 0.3666], ["La", 0.4474, 0.5918, 0.6113], ["In", 0.2562, 0.8456, 0.9023], ["O", 0.211, 0.8085, 0.292], ["O", 0.1606, 0.825, 0.0442], ["In", 0.9415, 0.5742, 0.2168], ["In", 0.9062, 0.9489, 0.1353], ["In", 0.1503, 0.3285, 0.8764], ["O", 0.1024, 0.2087, 0.3894], ["O", 0.7446, 0.8827, 0.1439], ["O", 0.1394, 0.4535, 0.7565], ["O", 0.3761, 0.7425, 0.4869], ["O", 0.9263, 0.114, 0.5068], ["O", 0.0448, 0.2036, 0.7655], ["In", 0.7165, 0.4716, 0.659], ["In", 0.6042, 0.1962, 0.0676], ["In", 0.4869, 0.6637, 0.9102], ["La", 0.8735, 0.3019, 0.0609], ["O", 0.4729, 0.0967, 0.9905], ["O", 0.7588, 0.8244, 0.4869], ["O", 0.9427, 0.7615, 0.1654], ["La", 0.7019, 0.9447, 0.3198], ["O", 0.398, 0.5342, 0.8073], ["O", 0.5005, 0.1945, 0.7574], ["O", 0.9272, 0.8226, 0.726], ["O", 0.4423, 0.965, 0.6774], ["O", 0.6967, 0.978, 0.8298], ["In", 0.7795, 0.1982, 0.5203], ["In", 0.9869, 0.0929, 0.328], ["In", 0.8688, 0.5453, 0.8892], ["La", 0.4281, 0.4631, 0.1583], ["O", 0.4444, 0.1691, 0.4862], ["O", 0.5361, 0.7175, 0.7477], ["O", 0.1659, 0.4333, 0.4033], ["O", 0.2136, 0.7415, 0.7643], ["O", 0.5874, 0.8001, 0.9798], ["O", 0.0731, 0.9765, 0.2263], ["In", 0.0046, 0.747, 0.0038], ["In", 0.7147, 0.6746, 0.4153], ["O", 0.3397, 0.1165, 0.2446], ["O", 0.0421, 0.6291, 0.8838], ["In", 0.2301, 0.5787, 0.8597], ["La", 0.9254, 0.9172, 0.5584], ["In", 0.5518, 0.8805, 0.7924], ["La", 0.2478, 0.8776, 0.6097], ["O", 0.3704, 0.4247, 0.5203], ["La", 0.7099, 0.6883, 0.1056], ["O", 0.937, 0.3835, 0.8908], ["O", 0.2768, 0.2115, 0.8947]]}, "run_times": ["r²SCAN and HSE06 on the channel's crystal in our DFT code (8 atoms): 8 s on 16 vCPUs (Intel Xeon).", "melt, quench and vibrations of the glass with PET-MAD, 6 runs (110 atoms): 1,729 to 2,575 s each on 4 vCPUs (AMD EPYC).", "r²SCAN relaxation of the glass in our DFT code, 6 runs (110 atoms): 214 to 796 s each on 16 vCPUs (AMD EPYC, Intel Xeon).", "levels of the glass in our DFT code, once with HSE06 and twice with dielectric-dependent PBE0, 6 runs (110 atoms): 312 to 891 s each on 16 vCPUs (AMD EPYC, Intel Xeon).", "melt and quench of the insulator on the channel with PET-MAD, 10 runs (280 atoms): 978 to 2,287 s each on 16 vCPUs (AMD EPYC).", "r²SCAN relaxation of the stack in our DFT code, 10 runs (376 atoms): 266 to 1,070 s each on 16 vCPUs (AMD EPYC, Intel Xeon)."]}